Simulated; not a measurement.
{"formula": "Rb2Se2", "space_group": "P-62m", "property": "piezoelectric response", "method": {"name": "r²SCAN+rVV10, from the Berry phases and stresses of strained cells, the Born charges and the vibrations at Γ, at 0 K, with the response to a field in r²SCAN", "program": "dft", "known_error": "In our tests of r²SCAN on three crystals like wurtzite, d₃₃ was 2 to 20% from the measured one, and a soft crystal's coefficients, or those whose electrons' and atoms' parts largely cancel, can be much further off."}, "notes": ["The coefficients are the independent ones of one domain, in Voigt's notation, with x along a and y in the plane of a and b. e is for a held strain, and d for a free crystal. Both change sign in the inverted crystal.", "The remaining notes are on the crystal's structure and ground state.", "A real form can lie above another if it is made at high pressure or temperature. DFT can also misrank two forms, as r²SCAN puts rutile above anatase, and hcp Co above bcc.", "The gap in r²SCAN+rVV10 is typically 20 to 30% too narrow, by our tests."], "caution": "Some of these results are doubtful; see the notes after them.", "values": {"largest_longitudinal_e_C_per_m2": 0.03, "largest_longitudinal_d_pC_per_N": 2.3, "largest_shear_d_pC_per_N": 4.6, "size_of_hydrostatic_d_pC_per_N": 0.0, "largest_longitudinal_g_mV_m_per_N": 56.2, "largest_thickness_coupling_k2_percent": 0.1, "largest_shear_thickness_coupling_k2_percent": 0.3, "largest_clamped_film_e31f_C_per_m2": 0.05, "largest_harvesting_figure_GPa": 0.05, "e_C_per_m2": {"e11": -0.03}, "d_pC_per_N": {"d11": -2.3}, "elastic_constants_GPa": {"C11": 29.4, "C12": 17.0, "C13": 11.4, "C33": 19.7, "C44": 10.4}}, "structure": {"cell": {"a": 9.272, "c": 6.145}, "sites": [["Rb", "3f", 0.3134, 0, 0], ["Rb", "3g", 0.6479, 0, 0.5], ["Se", "2e", 0, 0, 0.3045], ["Se", "4h", "1/3", "2/3", 0.1969]], "relaxed_in": "r²SCAN+rVV10", "starting_structure": "a calculated one from the Materials Project"}, "ground_state": {"method": "r²SCAN+rVV10", "program": "dft", "energy_above_hull_meV_per_atom": 14, "magnetic_order": "none"}, "notes_on_the_results": {"notes": ["The longitudinal e is largest in size along a, at −0.03 C/m². Of that, 0.00 comes from the electrons with the atoms held, and −0.03 from the atoms' shifts.", "A plate's most nearly longitudinal thickness vibration has a coupling k² of up to 0.1%, with the plate's normal along a. Along it, the static permittivity with the cell held is 4.6, and the stiffness against stretching is 29 GPa. A shear thickness vibration's k² is up to 0.3%, with the normal along the lattice's [1 −1 0]. Its motion is along (x, y, z) = (0.50, 0.87, 0.00), with an e of 0.03 C/m² in size and a stiffness at zero field of 6.2 GPa. The static permittivity along that normal is 4.6.", "In a film that its substrate holds in the plane, the transverse coefficient e₃₁,f, which is the charge on its faces for a stretch in the plane, is up to 0.05 C/m² in size, with the film's normal along a. The harvesting figure e₃₁,f²/ε is under 0.1 GPa.", "In size, the largest longitudinal d is 2.3 pC/N, along a. The largest voltage coefficient g of a plate with electrodes on its faces, which is d over the free crystal's permittivity, both along its normal, is 56.2 mV m/N, along a. The largest shear coefficient of any cut is 4.6 pC/N in size, with the field along the lattice's [1 −1 0], and the shear in a plane that contains the field. The crystal isn't polar, so an equal pressure on all sides gives no polarisation.", "No total e here reaches 0.1 C/m², and two programs' values can differ by 0.02 C/m², so e and the figures that follow from it are rough.", "The remaining notes are on the crystal's structure and ground state.", "The crystal lies 14 meV per atom above another structure of this formula, one built by analogy with a form of RbTe, in space group Pbam."]}, "run_times": {"this_property": ["r²SCAN+rVV10 finite-difference Γ-point phonons with their ground state (12 atoms, 80 k-points): 70 s on 16 vCPUs (AMD EPYC).", "r²SCAN DFPT permittivity and Born charges with their ground state (12 atoms, 80 k-points, further k-points of its own for the field's response): 41 s on 16 vCPUs (AMD EPYC).", "r²SCAN+rVV10 single point with Berry-phase polarisation, 3 runs (12 atoms, 96 k-points): 19 to 21 s each on 4 vCPUs (AMD EPYC), summing to 59 s.", "r²SCAN+rVV10 single point with Berry-phase polarisation, 2 runs (12 atoms, 96 k-points): 15 to 20 s each on 16 vCPUs (AMD EPYC).", "Together these used 43 vCPU-minutes."]}}